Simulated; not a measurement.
{"material": "amorphous Si₆₀Al₄₀ oxynitride with 36% N", "family": "silicate glasses and oxynitrides", "design": {"base": "Si", "second": "Al", "second_percent": 40, "third": null, "third_percent": 0, "fourth": null, "fourth_percent": 0, "nitrogen": 36}, "nominal_atomic_percent": {"Al": 15.84, "N": 21.74, "O": 38.66, "Si": 23.76}, "method": "One cell of this glass, which learned potentials quenched from the melt and DFT then relaxed. One cell's values scatter about the glass's. Springs kept the hot anions from pairing. So fast a quench leaves more disorder than a real glass has, and the composition may really crystallise or unmix. VASP then calculated the cells in r²SCAN+rVV10 at one k-point, without spin. A cell counts as relaxed if no force is over 0.15 eV/Å. A learned potential proposes how the ions follow a strain or a field, and directions in which it slides are pinned. That can leave one cell's modulus a fifth too high. The moduli are Voigt's averages, an upper bound. Neighbours are counted within 1.32 times the cation's usual distance to its three nearest anions, and their means are over the cations. The mean bond length averages each kind of bond's median. The formation energy is from the elements' crystals and molecules, whose runs had their own cutoff and k-meshes, with no correction. The electrons' responses are plain r²SCAN's. The spectrum is of independent electrons on a finer mesh, with the empty bands raised by HSE06's shift. Tauc's line is fitted where α is 30,000 to 200,000 per cm, and no gap is given where it ends well below the cells' lowest transitions. The index is at 633 nm, from ε∞ in a finite field, with that spectrum's dispersion.", "check_against_measurements": {"summary": "Against measurements on dense films and bulk glasses of oxides and oxynitrides, this method's mean error, and its root-mean-square error in a change, were: density 1% low and 5% (45 cases); Young's modulus 18% low and 21% (29 cases); index 1% high and 3% (34 cases); dielectric constant κ 3% low and 37% (76 cases); Tauc gap 13% low and 23% (31 cases, and 1 with no value). Over amorphous materials of all sorts, they were 1% high and 2% for 50 bond lengths, and 1% high and 13% for 53 coordination numbers. No formation energy or thermal conductivity was compared.", "properties": {"density": {"bar": "met", "least_change_taken_as_resolved": "12%"}, "Young's modulus": {"bar": "missed, with an error in a change of 21% (23% among films), against a bar of 11% and 64% for predicting no change", "least_change_taken_as_resolved": "26%"}, "refractive index": {"bar": "missed, with an error in a change of 4.1% among films, against a bar of 3.5% and 19% for predicting no change", "least_change_taken_as_resolved": "7%"}, "dielectric constant κ": {"bar": "missed, with an error in a change of 37% (45% among films), against a bar of 15% and 90% for predicting no change", "least_change_taken_as_resolved": "45%"}, "Tauc gap": {"bar": "missed, with an error in a change of 23%, against a bar of 9% and 39% for predicting no change", "least_change_taken_as_resolved": "26%"}, "mean bond length": {"bar": "missed, with an error in a change of 2.7% among films, against a bar of 2% and 22% for predicting no change", "least_change_taken_as_resolved": "4%"}, "mean coordination number": {"bar": "missed, with an error in a change of 13% (15% among films), against a bar of 10% and 69% for predicting no change", "least_change_taken_as_resolved": "17%"}}}, "atoms_in_the_cell": {"Al": 16, "N": 22, "O": 39, "Si": 24}, "density_g_per_cm3": 3.119, "youngs_modulus_gpa": 166.212, "mean_coordination": 4.35, "mean_bond_length_angstrom": 1.775, "formation_energy_ev_per_atom": -2.28, "static_dielectric_constant": 8.281, "refractive_index": 1.805, "tauc_gap_ev": 5.548, "bulk_modulus_gpa": 120.666, "shear_modulus_gpa": 65.416, "electronic_dielectric_constant": 3.196, "hse06_gap_between_levels_at_gamma_ev": 4.695, "failures": [], "structure_from_the_learned_potential": {"cubic_cell_side_angstrom": 10.316, "positions_angstrom": {"Al": [[5.334, 4.131, 3.276], [8.895, 0.076, 10.143], [1.837, 1.089, 7.734], [2.444, 2.861, 3.493], [7.521, 2.169, 4.195], [10.299, 1.15, 2.482], [1.799, 8.649, 6.773], [1.964, 5.426, 5.672], [9.75, 3.918, 5.881], [4.082, 3.342, 0.798], [4.414, 4.731, 8.038], [8.693, 2.868, 1.37], [4.07, 9.885, 8.733], [3.021, 0.629, 0.562], [4.305, 9.323, 5.732], [7.014, 5.016, 5.946]], "N": [[5.861, 2.39, 3.543], [0.6, 4.968, 7.118], [9.902, 1.581, 0.585], [1.735, 0.193, 1.863], [9.109, 4.678, 1.751], [9.926, 2.092, 6.531], [8.161, 0.747, 5.394], [7.325, 5.562, 10.029], [4.681, 6.782, 9.287], [7.901, 3.416, 5.551], [3.591, 5.969, 6.692], [0.892, 2.988, 2.34], [5.689, 5.261, 4.678], [3.512, 4.06, 2.54], [0.951, 7.138, 5.754], [2.119, 2.849, 7.755], [4.322, 9.354, 0.226], [3.705, 8.71, 7.378], [5.191, 3.61, 9.463], [1.396, 8.531, 3.228], [4.801, 3.232, 6.959], [1.718, 7.562, 8.392]], "O": [[3.051, 6.043, 4.218], [9.481, 7.671, 7.765], [7.454, 8.954, 3.708], [7.477, 8.628, 6.362], [4.457, 1.636, 1.302], [3.217, 1.043, 6.505], [7.22, 2.234, 7.88], [5.422, 10.066, 2.574], [9.971, 6.452, 10.035], [5.689, 4.355, 1.514], [8.354, 7.391, 1.481], [7.301, 10.106, 0.616], [10.242, 9.12, 10.269], [8.71, 5.749, 6.149], [2.473, 0.286, 9.18], [4.888, 7.843, 4.998], [1.294, 5.673, 2.321], [9.435, 7.227, 3.687], [5.156, 0.894, 8.609], [0.265, 4.548, 4.406], [8.706, 1.973, 2.912], [5.927, 7.839, 1.221], [9.592, 9.557, 2.267], [2.663, 9.456, 5.069], [3.322, 1.205, 3.589], [6.232, 5.583, 7.545], [2.799, 5.058, 8.944], [0.829, 10.183, 6.927], [0.775, 0.872, 4.224], [9.878, 9.255, 5.135], [7.415, 2.813, 0.276], [7.091, 7.945, 8.787], [2.501, 2.438, 0.287], [5.684, 10.297, 5.331], [1.665, 7.843, 0.736], [2.622, 3.49, 5.186], [8.568, 10.084, 8.419], [3.714, 6.637, 1.624], [0.55, 3.855, 9.757]], "Si": [[1.48, 4.218, 8.442], [6.511, 4.11, 0.136], [7.148, 9.662, 5.16], [0.185, 4.55, 2.746], [8.72, 6.008, 0.687], [0.698, 7.686, 9.731], [5.908, 9.483, 1.108], [5.6, 2.371, 8.208], [4.893, 1.242, 2.862], [0.885, 9.003, 1.615], [10.032, 6.455, 6.82], [10.082, 0.519, 5.672], [4.466, 7.578, 0.536], [3.286, 2.665, 6.516], [8.588, 8.292, 2.786], [2.887, 5.664, 2.59], [8.192, 2.053, 6.603], [4.484, 6.332, 5.171], [8.167, 8.664, 7.814], [6.4, 6.505, 8.91], [3.363, 7.11, 8.061], [0.34, 7.999, 4.42], [0.911, 2.706, 0.548], [2.08, 10.098, 3.648]]}}, "structure_relaxed_by_dft": {"cubic_cell_side_angstrom": 10.275, "positions_angstrom": {"Al": [[5.321, 4.127, 3.256], [8.853, 0.091, 10.093], [1.775, 1.111, 7.701], [2.418, 2.839, 3.494], [7.499, 2.16, 4.192], [10.256, 1.121, 2.467], [1.807, 8.613, 6.729], [1.961, 5.377, 5.635], [9.71, 3.918, 5.88], [4.068, 3.33, 0.794], [4.429, 4.693, 7.964], [8.642, 2.843, 1.37], [4.024, 9.846, 8.689], [3.007, 0.634, 0.556], [4.279, 9.307, 5.729], [6.999, 5.008, 5.915]], "N": [[5.845, 2.392, 3.537], [0.607, 4.947, 7.097], [9.861, 1.583, 0.566], [1.722, 0.198, 1.855], [9.053, 4.65, 1.752], [9.92, 2.077, 6.531], [8.146, 0.737, 5.384], [7.296, 5.526, 9.978], [4.669, 6.763, 9.258], [7.878, 3.401, 5.547], [3.591, 5.929, 6.648], [0.882, 2.972, 2.334], [5.689, 5.265, 4.638], [3.49, 4.035, 2.534], [0.961, 7.102, 5.726], [2.162, 2.861, 7.752], [4.29, 9.324, 0.23], [3.681, 8.648, 7.36], [5.159, 3.583, 9.414], [1.399, 8.484, 3.204], [4.824, 3.189, 6.894], [1.681, 7.516, 8.333]], "O": [[3.041, 6.021, 4.196], [9.44, 7.658, 7.738], [7.418, 8.931, 3.686], [7.422, 8.579, 6.335], [4.446, 1.625, 1.299], [3.185, 1.021, 6.491], [7.215, 2.225, 7.877], [5.39, 10.018, 2.58], [9.915, 6.415, 9.983], [5.653, 4.35, 1.501], [8.316, 7.371, 1.46], [7.274, 10.079, 0.624], [10.189, 9.089, 10.211], [8.69, 5.719, 6.145], [2.436, 0.301, 9.143], [4.869, 7.836, 4.978], [1.28, 5.649, 2.299], [9.391, 7.183, 3.665], [5.143, 0.869, 8.573], [0.283, 4.526, 4.4], [8.675, 1.951, 2.908], [5.903, 7.81, 1.232], [9.554, 9.526, 2.249], [2.641, 9.405, 5.053], [3.31, 1.198, 3.587], [6.203, 5.562, 7.51], [2.811, 5.108, 8.88], [0.811, 10.124, 6.902], [0.774, 0.877, 4.206], [9.835, 9.207, 5.101], [7.361, 2.777, 0.287], [7.068, 7.921, 8.77], [2.499, 2.446, 0.291], [5.653, 0.01, 5.319], [1.655, 7.801, 0.704], [2.609, 3.476, 5.176], [8.52, 10.074, 8.368], [3.696, 6.617, 1.625], [0.57, 3.873, 9.729]], "Si": [[1.496, 4.228, 8.412], [6.477, 4.085, 0.126], [7.112, 9.627, 5.14], [0.173, 4.531, 2.738], [8.674, 5.979, 0.684], [0.67, 7.653, 9.665], [5.877, 9.454, 1.107], [5.59, 2.343, 8.172], [4.878, 1.239, 2.863], [0.891, 8.958, 1.596], [10.016, 6.44, 6.807], [10.045, 0.508, 5.647], [4.445, 7.552, 0.533], [3.295, 2.64, 6.494], [8.551, 8.261, 2.77], [2.87, 5.637, 2.576], [8.189, 2.04, 6.604], [4.479, 6.32, 5.142], [8.123, 8.641, 7.782], [6.368, 6.484, 8.883], [3.324, 7.029, 8.049], [0.344, 7.951, 4.396], [0.906, 2.709, 0.551], [2.074, 10.053, 3.631]]}}, "run_times": ["melt and quench on the learned potential PET-MAD-S 1.6 (with VASP's single points, to correct its pressure), 6 runs (101 atoms): 3,281 to 7,999 s each on 4 vCPUs (AMD EPYC, Intel Xeon).", "r²SCAN+rVV10 relaxation in VASP, 6 runs (101 atoms): 188 to 410 s each on 16 vCPUs (AMD EPYC, Intel Xeon).", "r²SCAN response to a field in VASP, 4 runs (101 atoms): 552 to 1,775 s each on 16 vCPUs (AMD EPYC, Intel Xeon).", "r²SCAN+rVV10 force constants in VASP, 4 runs (101 atoms): 332 to 687 s each on 16 vCPUs (AMD EPYC, Intel Xeon).", "r²SCAN+rVV10 elastic constants in VASP, 6 runs (101 atoms): 553 to 1,101 s each on 16 vCPUs (AMD EPYC, Intel Xeon).", "HSE06 levels in VASP, 4 runs (101 atoms): 80 to 164 s each on 16 vCPUs (AMD EPYC, Intel Xeon).", "r²SCAN optical spectrum in VASP, 4 runs (101 atoms): 350 to 753 s each on 16 vCPUs (AMD EPYC, Intel Xeon).", "r²SCAN response to a field in VASP (again, by damped steps, as the Born charges had missed their sum rule) (101 atoms): 913 s on 16 vCPUs (Intel Xeon)."]}